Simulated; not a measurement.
{"formula": "Fr5Am2S4ICl8", "space_group": "Immm", "property": "altermagnetism and spin splitting", "method": {"name": "r²SCAN+rVV10", "program": "dft", "known_error": "Its classing of a given order agreed with a second analysis for all 137 antiferromagnets in our tests, so it is as sure as the calculated order and structure."}, "notes": ["In the calculated order, spins are parallel out to 3.97 Å, and opposed in all of the Am–Am pairs at 7.47 Å and in half at 8.10 Å. The real crystal's pattern can be another.", "The values leave out spin–orbit coupling.", "The remaining notes are on the crystal's structure and ground state.", "Nearly all the compounds of Am and Fr from which the hull is built are copies of like elements' compounds, so a missing competing phase is likelier than usual.", "A partly filled 5f shell has several states in r²SCAN, and a calculation can end in one that is up to 0.1 eV per atom above the lowest, with another gap and another ranking of the magnetic orders. In our tests against measurement, r²SCAN bound trivalent americium too weakly, by about 0.8 eV for each Am atom, and tetravalent by 0.4. So it can make americium divalent where it really isn't.", "The moments on americium are the spins alone, without the orbital moment. In trivalent americium, the usual kind, the orbital moment cancels the spin, so americium may really have no moment.", "r²SCAN puts the filled 5f levels of americium too high and the empty ones too low, so the real gap may be much wider than r²SCAN's, as it was by 1.5 to 2 eV in our tests of three dioxides.", "r²SCAN+rVV10 can choose the wrong magnetic order, or give one to a crystal that really has none."], "caution": "The crystal's structure or ground state is in some doubt; see the notes after the results.", "structure": {"cell": {"a": 7.473, "b": 10.708, "c": 17.536}, "sites": [["Fr", "2a", 0, 0, 0], ["Fr", "8l", 0, 0.2646, 0.3333], ["Am", "4j", 0.5, 0, 0.3869], ["S", "8n", 0.2453, 0.4063, 0], ["I", "2b", 0, 0.5, 0.5], ["Cl", "8l", 0, 0.2481, 0.1323], ["Cl", "8m", 0.251, 0, 0.2765]], "relaxed_in": "r²SCAN+rVV10", "starting_structure": "a guess, made by putting other elements into another crystal's structure, with its cell estimated from like compounds, by learned potentials and a fit to DFT's volumes"}, "values": {"is_altermagnet": false, "largest_spin_moment_within_a_sphere_μB": 5.56}, "ground_state": {"method": "r²SCAN+rVV10", "program": "dft", "energy_above_hull_meV_per_atom": 38, "magnetic_order": "antiferromagnetic"}, "notes_on_the_results": {"notes": ["It isn't an altermagnet, since a translation takes one spin's atoms to the other's, which makes the two spins' bands the same at every k-point. None of the orders that were searched is one.", "The remaining notes are on the crystal's structure and ground state.", "The ground state's band edges weren't searched for again with spin–orbit coupling, so its gap with that may be too wide."]}}